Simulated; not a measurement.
{"formula": "HfTiO4", "space_group": "I-4m2", "property": "Seebeck coefficient against doping and temperature", "of": {"carriers": "holes"}, "method": {"name": "Boltzmann equation at a constant relaxation time, on HSE06's bands with spin–orbit coupling, as our own script fitted them to its levels and r²SCAN's", "program": "The DFT code and BoltzTraP2 26.3.1", "known_error": "In our only tests with gaps over 1 eV in r²SCAN, on three oxides and TiCoSb, whose gaps reach 2.2 eV, it fell short of all 14 measured coefficients, typically by a third."}, "notes": ["BoltzTraP2 interpolated the bands from 183 k-points that symmetry leaves distinct, and misses further points near the edges by about 1 meV.", "Each mass is that of one parabolic band with as many holes and the same conductivity or Seebeck coefficient.", "The values without an axis are for grains of all orientations side by side.", "While one sign of carrier conducts, the coefficient depends on how the relaxation time changes with energy, and not on its length. The second set of values has scattering in proportion to the density of states, which in doped crystals missed measurements by more, nearly always falling short, and sometimes had the wrong sign.", "Doping only moves the Fermi level in the static crystal's bands, which is crude at 10²¹ per cm³. Phonon drag and polarons are left out, and whether the crystal can be so doped or so heated isn't calculated.", "The remaining notes are on the crystal's structure and ground state.", "The gap in r²SCAN is typically 20 to 30% too narrow, by our tests."], "caution": "Some of these results are doubtful; see the notes after them.", "structure": {"cell": {"a": 3.889, "c": 10.081}, "sites": [["Hf", "2a", 0, 0, 0], ["Ti", "2c", 0, 0.5, 0.25], ["O", "4e", 0, 0, 0.2131], ["O", "4f", 0, 0.5, 0.0546]], "relaxed_in": "r²SCAN", "starting_structure": "a calculated one from the Open Quantum Materials Database"}, "values": {"net_doping_per_cm3": [1e+18, 1e+19, 1e+20, 1e+21], "seebeck_coefficient_microvolt_per_K": {"300 K": [676, 478, 283, 114], "600 K": [772, 573, 376, 191], "900 K": [830, 632, 434, 243]}, "seebeck_coefficient_with_scattering_by_density_of_states_microvolt_per_K": {"300 K": [618, 420, 228, 84], "600 K": [722, 524, 328, 152], "900 K": [781, 583, 386, 199]}, "seebeck_coefficient_by_axis_microvolt_per_K": {"a": {"300 K": [693, 495, 300, 127], "600 K": [786, 588, 390, 201], "900 K": [838, 640, 442, 249]}, "c": {"300 K": [624, 425, 227, 28], "600 K": [682, 484, 285, 89], "900 K": [742, 544, 346, 163]}}, "conductivity_over_relaxation_time_1e18_per_ohm_m_s": {"300 K": [0.0091, 0.091, 0.89, 7.8], "600 K": [0.0078, 0.078, 0.78, 7.4], "900 K": [0.0074, 0.074, 0.74, 7.3]}, "conductivity_over_relaxation_time_by_axis_1e18_per_ohm_m_s": {"a": {"300 K": [0.01, 0.1, 1.0, 10], "600 K": [0.01, 0.1, 1.0, 10], "900 K": [0.01, 0.1, 1.0, 10]}, "c": {"300 K": [0.0067, 0.066, 0.62, 3.1], "600 K": [0.0032, 0.032, 0.31, 2.0], "900 K": [0.002, 0.02, 0.19, 1.5]}}, "fermi_level_below_the_valence_band_top_eV": {"300 K": [-0.14, -0.08, -0.02, 0.07], "600 K": [-0.34, -0.22, -0.1, 0.04], "900 K": [-0.56, -0.38, -0.2, 0.0]}, "conductivity_mass_in_electron_masses": {"300 K": [3.1, 3.1, 3.2, 3.6], "600 K": [3.6, 3.6, 3.6, 3.8], "900 K": [3.8, 3.8, 3.8, 3.9]}, "seebeck_mass_in_electron_masses": {"300 K": [4.1, 4.1, 4.1, 4.2], "600 K": [4.3, 4.3, 4.3, 4.4], "900 K": [4.5, 4.5, 4.5, 4.6]}, "highest_power_factor_over_relaxation_time_1e10_W_per_m_K2_s": {"300 K": 11, "600 K": 27, "900 K": 43}, "doping_at_that_power_factor_per_cm3": {"300 K": 6e+20, "600 K": 1e+21, "900 K": 1e+21}, "seebeck_coefficient_at_that_power_factor_microvolt_per_K": {"300 K": 148, "600 K": 191, "900 K": 243}, "gap_of_these_bands_eV": 3.77}, "ground_state": {"method": "r²SCAN", "program": "dft", "energy_above_hull_meV_per_atom": 46, "magnetic_order": "none"}, "notes_on_the_results": {"notes": ["The bands are r²SCAN's, corrected by a fit to HSE06's own levels at 60 k-points. Near the edges the fit misses a point that is left out of it by about 1 meV, on average.", "The bands have a gap of 3.77 eV, against a gap of 2.63 eV in r²SCAN with spin–orbit coupling.", "Within 0.3 eV of their top, the valence bands have maxima at the zone-boundary point k = (0.5, 0.5, 0) (2 valleys), at the zone-boundary point k = (0, 0, 1) (one valley, 0.20 eV lower) and at the zone-boundary point k = (0, 0, 1) (one valley, 0.23 eV lower). Here k is in the reciprocal axes of the conventional cell. Valleys with a barrier of under 15 meV between them count as one.", "The highest power factor is sought among the dopings of 10¹⁷ to 10²¹ per cm³ that give the coefficient the carriers' own sign, and leave the Fermi level within 0.5 eV of the gap. At 600 and 900 K it is still rising at one of those limits.", "The remaining notes are on the crystal's structure and ground state.", "Another structure of this formula, one from the Materials Project in space group P1, lies 17 meV per atom below the crystal."]}, "run_times": {"this_property": ["r²SCAN+SOC single point with band energies, 4 runs (6 atoms, 147 k-points): from 8 s (bands at 5 k-points) to 22 s (bands at 60 k-points) on 4 vCPUs (AMD EPYC), summing to 58 s.", "r²SCAN+SOC single point with band energies (6 atoms, 147 k-points, bands at 121 k-points): 12 s on 16 vCPUs (AMD EPYC).", "Gaussian-process model of a hybrid's correction to the bands, 3 runs: 2 to 3 s each on 4 vCPUs (AMD EPYC), summing to 7 s.", "HSE06+SOC single point with band energies, 2 runs (6 atoms, 75 k-points, light settings): 42 s (bands at 20 k-points) and 44 s (bands at 28 k-points) on 16 vCPUs (AMD EPYC).", "BoltzTraP2, band interpolation and Boltzmann transport (6 atoms, 14 bands, 183 irreducible k-points): 12 s on 4 vCPUs (AMD EPYC).", "BoltzTraP2, band interpolation and search for valleys (6 atoms, 14 bands, 183 irreducible k-points): 6 s on 4 vCPUs (AMD EPYC).", "Together these used 32 vCPU-minutes."]}}